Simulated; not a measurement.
{"formula": "ScMg2Zr2", "space_group": "I4/mmm", "property": "optical response and colour of a metal", "method": {"name": "r²SCAN", "program": "dft", "known_error": "In our tests on 21 metals, its reflectance near 633 nm missed the measured one by 4 percentage points in the median, but by 19 to 28 in copper, TiN and AuAl₂, and in an earlier test by 38 in VN."}, "notes": ["The spectrum is that of independent particles, without local fields or spin–orbit coupling. The free electrons' damping isn't calculated, but taken as 0.1 eV. The transitions between bands are smeared by 0.1 eV, and their lifetimes, which would smooth peaks and dips, are left out.", "A reflectance is a flat surface's at normal incidence, and the colour is that of its mirror reflection in daylight. They and ε are means over polarisations. The film is free-standing and has that mean ε, and the sunlight is AM1.5G. The sphere is far smaller than the wavelength, and a value for a range is a mean over photon energy. The dip is the lowest clear local minimum from 390 to 750 nm, and its place is only rough.", "The lowest plasmon is taken as the first energy at which ε₁ rises through zero with an ε₂ under 2, or under 5 if that zero is sharp. The strongest peak of energy loss can lie far higher. Over 8 eV ε₁ often grazes zero, so the plasmon can be many eV wide, and another zero could have counted. Its energy hasn't been tested against measurement."], "structure": {"cell": {"a": 3.195, "c": 22.354}, "sites": [["Sc", "2a", 0, 0, 0], ["Mg", "4e", 0, 0, 0.2021], ["Zr", "4e", 0, 0, 0.3984]], "relaxed_in": "r²SCAN", "starting_structure": "a calculated one from the Alexandria database"}, "values": {"unscreened_plasma_energy_of_free_electrons_eV": 3.14, "least_unscreened_plasma_energy_over_polarisations_eV": 1.58, "polarisation_of_plasmon_and_onset": "across c", "lowest_plasmon_eV": 14.06, "interband_onset_eV": null, "reflectance_percent": {"450 nm": 58, "550 nm": 59, "633 nm": 61, "650 nm": 60}, "permittivity_at_633_nm": {"ε1": -4.5, "ε2": 25}, "dip_in_reflectance": {"wavelength_nm": 410, "reflectance_percent": 54}, "interband_ε2": {"0.5 eV": 55, "0.75 eV": 45, "1 eV": 41, "1.25 eV": 33, "1.5 eV": 29, "2 eV": 24, "3 eV": 13, "5 eV": 4.1}, "plasmonic_quality_−ε1/ε2_at_633_nm": 0.18, "colour_CIELAB": {"L*": 81, "a*": 1, "b*": 2, "C*": 2}, "sunlight_absorbed_by_an_opaque_piece_percent": 39, "daylight_through_a_10_nm_film_percent": 21, "width_of_hyperbolic_range_eV": 0.0, "absorption_of_a_small_sphere_in_water_um2_per_um3": {"400 to 700 nm": 15, "700 to 1350 nm": 4.6}, "mean_interband_ε2_from_800_to_2500_nm": 39}, "ground_state": {"method": "r²SCAN", "program": "dft", "energy_above_hull_meV_per_atom": 59, "magnetic_order": "none"}, "notes_on_the_results": {"notes": ["The free electrons' plasma energy is 3.14 eV (3.7 across c and 1.6 along c). The plasmon is given for light polarised across c, where the crystal conducts best. With the transitions between bands, the lowest plasmon lies at 14.06 eV, where that polarisation's ε₁ rises through zero and ε₂, with the free electrons' part, is 0.33.", "Up to 8 eV, the mean ε₂ of the transitions between bands has a local peak of 3.2 at 7.0 eV. For light polarised across c, the ε₂ of the transitions between bands is already over 1 at 0.3 eV, the lowest energy that is looked at, so no onset is given. A clear window, in which it stays under 1 just above the plasmon, is looked for only where the plasmon lies under 5 eV.", "The absorption of a small sphere of it in water has no strong, clear peak between 0.5 and 5 eV, but rises to 122 μm² per μm³ by 5 eV. The sphere's plasmon needs ε₁ near −3.5 and a small ε₂.", "From 0.3 eV, the lowest energy that is looked at, to 1.53 eV, ε₁ is negative for one polarisation and positive for another. But to count as hyperbolic it has to be larger in size than ε₂ in both, and no such range is 0.05 eV wide. Within that stretch it comes nearest at 0.56 eV, where ε is −34 + 58i across c and 26 + 45i along c."]}, "run_times": {"this_property": ["r²SCAN single point with independent-particle optics (5 atoms, 512 k-points, 256-point k-mesh for the optics, 76 bands, k·p interpolation between the k-points): 58 s on 4 vCPUs (AMD EPYC)."]}}